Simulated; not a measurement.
{"defect": "interstitial O", "place": "3.3 Å inside the electrode from interface 1", "stack": "amorphous SiO₂ between Mo(110) electrodes with 1.8 more O per nm²", "series": ["Interstitial O, in a stack of amorphous SiO₂ between Mo(110) electrodes with 1.8 more O per nm², by its depth", "Interstitial O inside the electrode, for amorphous SiO₂ between electrodes, by the electrode"], "model": "The clean cell has 210 atoms and an area of 112 Å², with sides of 10.3 and 10.9 Å. It repeats the electrode and the oxide with no vacuum, so it's a shorted capacitor with two interfaces, whose outer planes of metal are 19.5 Å apart. The electrode is 5 atomic planes of bcc Mo(110). It has r²SCAN's lattice. The oxide has 2 O atoms beyond its formula for each interface. The learned potential PET-MAD melted the oxide and cooled it over 19 ps to its bulk's density, with springs that kept the electrode whole, the silica fully bonded and the layers from mixing. r²SCAN took the lowest of 2 such stacks, tried 14 local disturbances on it (none of the last round lowered it by over 0.06 eV), and relaxed its atoms and period. It is one model, and a real interface has many structures. A barrier comes from a straight line through the oxide's inner potentials, extended towards the metal, though in a glass they can bend. ", "method": "Plane-wave PAW DFT, with waves that fade out about a cutoff of 510 eV and end at 561, a shifted 2×2×1 k-mesh and 0.2 eV of Gaussian smearing, extrapolated to none. The meta-GGA r²SCAN relaxed all the atoms. The screened hybrid HSE06, the meta-GGA LAK and the GGA PBEsol are single points on its structures. Each functional's last run had a search for lower electronic states, and a free spin unless a note says otherwise. A hybrid gives the oxide the widest gap of these, and is the least suited to the metal. The learned potential PET-MAD tried it in 14 voids of this region, and relaxed 23 more starts around the best. r²SCAN relaxed 5 of the resulting forms. Before r²SCAN's lowest form was chosen, another learned potential relaxed 64 distortions of the best so far, and r²SCAN relaxed 2 of the new forms that it gave. The lattice is the clean stack's. Every formation energy includes r²SCAN's step to a 4×4×1 mesh, which is −0.06 eV. The oxide's band edges are its bulk's in the same functional, lined up by the potential at its inner atoms. A glass's lie in the tails of its bands. The cell is neutral, so any charge on the defect comes from the electrodes, whose Fermi level sets it. Every value is for this cell's 8.9 × 10¹³ defects per cm², with no correction to a lone defect. Inside the oxide that density favours smaller charges, lowers a positive defect's levels and raises a negative one's. No value has vibrations or temperature.", "known_errors": "Against 10 measured barriers for electrons, in stacks with stoichiometric interfaces, HSE06 was 1.34 eV off on average (42% of their size), mostly too low. That failed our check, as it did no better between like cases than predicting no change. Against 8 measured barriers for electrons, in stacks with oxidised interfaces, HSE06 was 0.80 eV off on average (25% of their size), mostly too low. That failed our check, as it did no better between like cases than predicting no change. A defect's shift of the barrier had the measured sign in 9 of 9 cases in HSE06, as a median over sites, though 7 of those medians were under 0.1 eV. No formation energy or size of a shift was checked. Where this model's barriers differ from a real gate's, a defect inside the oxide can take another charge there, and its energy differs by about its charge times that. In r²SCAN, doubling the cell's area (at one k-point) lowered the formation energies of charged defects inside the oxide by 0.07 to 0.21 eV in HfO₂ (four cases, averaging 3.5% of their mean size) and by 0.4 to 0.5 eV in SiO₂ (three, 23%). It moved two in amorphous Al₂O₃ by −0.1 and +0.7 eV, the second of which had rebuilt the small cell's glass, and two at an interface by up to 0.06 eV. A harder search, from other random starts, agreed within 0.02 eV in 22 of 23 sampled cases, and lowered one O vacancy in a glass by 1.4 eV (23%). Both used only PET-MAD. Further starts from another learned potential lowered 5 of 50 cases by over 0.1 eV, by a median of 0.4 eV (19%) and up to 4.8, and the method says whether this case had those. No search annealed, so a lower form can still be missed, above all in a glass.", "notes": ["In r²SCAN the bonding also changed over 5 Å from the defect (Mo7–O154), which is particular to this model, and the bands' shifts include that dipole."], "conventions": "A formation energy exchanges atoms with O₂ molecules. Edges and peaks count from the Fermi level, and the near atoms' places from the defect, with z rising through the oxide from interface 1 to 2. The barrier runs from the Fermi level to the oxide's conduction edge. The bands' shift fades towards a far electrode because the two are shorted. The barrier's shift follows that of the bands back to the nearer interface, and a positive one raises the electrode's effective work function.", "formation_energy_eV": {"LAK": -1.02, "r²SCAN": -0.97, "PBEsol": -0.93}, "electron_barrier_of_the_clean_interface_eV": {"HSE06": 3.04, "LAK": 2.46, "r²SCAN": 2.7, "PBEsol": 2.35}, "shift_of_that_barrier_eV": {"HSE06": -0.06, "LAK": -0.06, "r²SCAN": -0.06, "PBEsol": -0.06}, "agreement_of_the_functionals": {"formation_energy": "the same sign in all, with a spread of 0.41 eV, or 46% of its mean size", "shift_of_the_barrier": "the same sign in all, with a spread of 0.00 eV"}, "relaxed_structure": {"r²SCAN": {"bonds_angstrom": {"O211": {"Mo57": 1.98, "Mo38": 1.99, "Mo37": 2.15, "Mo42": 2.19, "Mo53": 2.22, "Mo58": 2.37}}, "new_bonds_between_host_atoms_angstrom": {"Mo7–O154": 2.28}, "broken_bonds_angstrom": {"Mo38–Mo57": 3.96}, "largest_move_of_a_host_atom_angstrom": {"within 5 Å": 0.45, "beyond": 0.54}, "near_atoms_angstrom": {"O211": [0.0, 0.0, 0.0], "Mo57": [0.77, -1.02, 1.52], "Mo38": [-1.02, 1.09, -1.32], "Mo37": [1.83, 0.18, -1.12], "Mo42": [-0.58, -1.81, -1.08], "Mo53": [0.4, 1.9, 1.08], "Mo58": [-2.07, -0.12, 1.15], "Mo41": [2.07, -2.53, -1.09], "Mo52": [3.05, 1.19, 1.14], "Mo25": [0.59, -0.8, -3.35], "Mo34": [1.56, 2.95, -1.13], "Mo70": [-0.88, 0.92, 3.29], "Mo62": [-1.79, -2.86, 1.2], "Mo43": [-3.24, -1.14, -1.13], "Mo54": [-2.28, 2.61, 1.12], "Mo56": [3.28, -1.51, 1.16], "Mo61": [0.87, -3.58, 1.18]}}}, "other_minima_without_the_electronic_search": {"r²SCAN": [{"eV_higher": 0.07, "bonded_to": "six Mo"}, {"eV_higher": 0.13, "bonded_to": "six Mo"}, {"eV_higher": 0.31, "bonded_to": "five Mo"}, {"eV_higher": 0.58, "bonded_to": "six Mo"}]}, "electrons": {"HSE06": {"oxide_edges_nearest_the_defect_in_the_clean_stack_eV": {"valence": -4.43, "conduction": 3.04}, "bader_charges": {"O211": -1.32, "Mo57": 0.24, "Mo38": 0.16, "Mo37": 0.2, "Mo42": 0.19, "Mo53": 0.24, "Mo58": 0.19}, "their_changes_from_the_clean_stack": {"Mo57": 0.19, "Mo38": 0.16, "Mo37": 0.19, "Mo42": 0.17, "Mo53": 0.18, "Mo58": 0.12}, "spin_on_the_near_atoms_muB": 0.0, "shift_of_the_oxide's_bands_eV_by_distance_from_that_interface": {"4 Å": -0.03, "7 Å": -0.05, "10 Å": -0.05, "13 Å": -0.05, "16 Å": -0.03}}, "LAK": {"oxide_edges_nearest_the_defect_in_the_clean_stack_eV": {"valence": -3.76, "conduction": 2.46}, "bader_charges": {"O211": -1.32, "Mo57": 0.24, "Mo38": 0.15, "Mo37": 0.19, "Mo42": 0.18, "Mo53": 0.24, "Mo58": 0.18}, "their_changes_from_the_clean_stack": {"Mo57": 0.18, "Mo38": 0.15, "Mo37": 0.18, "Mo42": 0.16, "Mo53": 0.17, "Mo58": 0.1}, "spin_on_the_near_atoms_muB": 0.0, "shift_of_the_oxide's_bands_eV_by_distance_from_that_interface": {"4 Å": -0.03, "7 Å": -0.05, "10 Å": -0.05, "13 Å": -0.05, "16 Å": -0.03}}, "r²SCAN": {"oxide_edges_nearest_the_defect_in_the_clean_stack_eV": {"valence": -3.66, "conduction": 2.7}, "bader_charges": {"O211": -1.29, "Mo57": 0.24, "Mo38": 0.17, "Mo37": 0.19, "Mo42": 0.18, "Mo53": 0.23, "Mo58": 0.18}, "their_changes_from_the_clean_stack": {"Mo57": 0.19, "Mo38": 0.17, "Mo37": 0.18, "Mo42": 0.17, "Mo53": 0.17, "Mo58": 0.12}, "spin_on_the_near_atoms_muB": 0.0, "shift_of_the_oxide's_bands_eV_by_distance_from_that_interface": {"4 Å": -0.03, "7 Å": -0.05, "10 Å": -0.05, "13 Å": -0.05, "16 Å": -0.03}}, "PBEsol": {"oxide_edges_nearest_the_defect_in_the_clean_stack_eV": {"valence": -3.28, "conduction": 2.35}, "bader_charges": {"O211": -1.25, "Mo57": 0.23, "Mo38": 0.18, "Mo37": 0.19, "Mo42": 0.18, "Mo53": 0.21, "Mo58": 0.17}, "their_changes_from_the_clean_stack": {"Mo57": 0.19, "Mo38": 0.18, "Mo37": 0.19, "Mo42": 0.17, "Mo53": 0.17, "Mo58": 0.12}, "spin_on_the_near_atoms_muB": 0.0, "shift_of_the_oxide's_bands_eV_by_distance_from_that_interface": {"4 Å": -0.03, "7 Å": -0.05, "10 Å": -0.05, "13 Å": -0.05, "16 Å": -0.03}}}, "run_times": ["survey of an interstitial's places with the learned potential PET-MAD (211 atoms): 78 s on 16 vCPUs (Intel Xeon).", "search of the defect's forms with the learned potential PET-MAD (211 atoms): 148 s on 16 vCPUs (Intel Xeon).", "relaxation with r²SCAN, 9 runs (210 to 211 atoms): 91 to 364 s each on 16 vCPUs (AMD EPYC, Intel Xeon).", "single point with r²SCAN, 4 runs (210 to 211 atoms): 235 to 759 s each on 16 vCPUs (AMD EPYC).", "relaxations with a learned potential, and not DFT (211 atoms): 9 s on one shared H100.", "single point with HSE06 (210 atoms): 191 s on one H200.", "single point with HSE06 (211 atoms): 387 s on one H100.", "single point with LAK, 2 runs (210 to 211 atoms): 1,260 to 1,386 s each on 16 vCPUs (AMD EPYC).", "single point with PBEsol, 2 runs (210 to 211 atoms): 340 to 448 s each on 16 vCPUs (AMD EPYC)."]}